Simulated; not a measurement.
{"formula": "Sr4Al5", "space_group": "P6_3/mmc", "property": "relaxed structure and formation energy", "method": {"name": "r²SCAN", "program": "dft", "known_error": "On alloys and other crystals with few anions or none in our tests, it missed measured formation enthalpies by 0.05 eV per atom and volumes by 1.5% on average. Its competing phases and elements may have used any of our builds. Put on one zero, their energies agreed within 0.13 meV per atom in nine of ten, but about one magnetic run in fifty ended in another state."}, "notes": ["A learned potential took the relaxation's first steps, and DFT finished it. No distortion of lower symmetry was looked for, except any that an order of spins or orbitals brings, so the crystal may be unstable against one.", "The hull is built from a list of measured and predicted phases of these elements, in the same method. Most of those were relaxed by a learned potential and then loosely by DFT, which in a few left the potential's cell as it was.", "The states at the Fermi level are averaged over about 0.1 eV.", "A label such as Sr1 counts that element's sites, in the structure's order.", "The formation energy is relative to fcc Sr (ferromagnetic in r²SCAN, unlike the real metal; the moments lower that metal by about 8 meV per Sr atom) and fcc Al.", "Our list of phases has no other structure of this formula, so none was compared."], "structure": {"cell": {"a": 5.879, "c": 17.274}, "sites": [["Sr", "4e", 0, 0, 0.1437], ["Sr", "4f", "1/3", "2/3", 0.0674], ["Al", "4f", "1/3", "2/3", 0.6281], ["Al", "6h", 0.4941, 0.9882, 0.25]], "relaxed_in": "r²SCAN", "before_relaxation": {"source": "a guess, made by putting other elements into another crystal's structure, and relaxing or resizing it with learned potentials", "space_group": "P6_3/mmc", "cell": {"a": 5.888, "c": 17.253}, "sites": [["Sr", "4e", 0, 0, 0.1438], ["Sr", "4f", "1/3", "2/3", 0.067], ["Al", "4f", "1/3", "2/3", 0.6266], ["Al", "6h", 0.496, 0.992, 0.25]]}}, "values": {"formation_energy_eV_per_atom": -0.282, "energy_above_hull_meV_per_atom": 0, "cohesive_energy_eV_per_atom": 3.08, "band_gap_eV": 0.0, "states_at_fermi_level_per_eV_per_atom": 0.5, "unenhanced_sommerfeld_coefficient_mJ_per_K2_per_mol_of_atoms": 1.18, "density_g_per_cm3": 3.12, "volume_Å3_per_atom": 28.72, "magnetic_order": "none", "dimensions_of_bonding": 3, "is_polar": false, "nearest_neighbours_Å": {"Al–Al": 2.74, "Sr–Al": 3.38}, "neighbours": {"Sr1": "9 Al (3 at 3.40 and 6 at 3.47 Å) and 4 Sr (3 at 3.64 and 1 at 3.67 Å)", "Sr2": "7 Al (1 at 3.38 and 6 at 3.55 Å) and 6 Sr (3 at 3.64 and 3 at 4.12 Å)", "Al1": "3 Al at 2.74 Å and 7 Sr (1 at 3.38, 3 at 3.40 and 3 at 3.55 Å)", "Al2": "6 Al (2 at 2.74, 2 at 2.84 and 2 at 3.04 Å) and 6 Sr (4 at 3.47 and 2 at 3.55 Å) [icosahedron]"}, "lowest_mixture_of_other_formulas": [{"formula": "Sr7Al10", "space_group": "R-3m", "share_of_atoms": 0.731, "formation_energy_eV_per_atom": -0.29, "structure_is_by_analogy": true}, {"formula": "Sr8Al7", "space_group": "P2_13", "share_of_atoms": 0.269, "formation_energy_eV_per_atom": -0.244, "structure_is_from": "the Materials Project"}], "energy_above_that_mixture_meV_per_atom": -4}, "notes_on_the_results": {"notes": ["The relaxed crystal is itself among the listed phases, one built by analogy with a form of Ba₄Al₅.", "No lower state came from starting with parallel or opposed spins. The first, coarse run had moments, which died in the relaxation."]}, "run_times": {"relaxation_and_ground_state": ["The learned potential PET-MAD, first guess at the structure, which DFT may not use (18 atoms): 11 s on 4 vCPUs (Intel Xeon).", "r²SCAN single point, 8 runs (18 atoms): from 12 s (72 k-points, light settings) to 45 s (72 k-points, spin-polarised, light settings) on 4 vCPUs (AMD EPYC), summing to 4.2 min.", "r²SCAN single point, 3 runs (18 atoms): from 9 s (243 k-points) to 12 s (72 k-points, spin-polarised, light settings) on 16 vCPUs (AMD EPYC), summing to 32 s.", "r²SCAN relaxation, 2 runs (18 atoms, 147 k-points, spin-polarised, 5 steps): 25 to 27 s each on 16 vCPUs (AMD EPYC).", "r²SCAN single point with band energies (18 atoms, 147 k-points, bands at 63 k-points): 14 s on 16 vCPUs (AMD EPYC).", "Together these used 44 vCPU-minutes."]}}